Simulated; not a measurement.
{"formula": "Ba2PdO2F2", "space_group": "I4/mmm", "property": "orbital make-up of the electronic states", "method": {"name": "r²SCAN, with Löwdin's projections of the states", "program": "our DFT code", "known_error": "In our tests on 61 crystals, our DFT code and VASP agreed within 0.05 eV on a centre and 1 point on a share nine times in ten, but another choice of orbitals often changes a share by 10 to 60% of itself, and typically moves a centre by 0.1 eV, or by 0.3 for an early metal's d and 0.7 for a metal's p."}, "notes": ["Our DFT code projects the states on free atoms' orbitals, made orthogonal by Löwdin's method, and our own script averages over energy, so counts and shares are approximate.", "The remaining notes are on the crystal's structure and ground state.", "Without a U, r²SCAN can turn an insulating oxide or halide with moments into a metal.", "r²SCAN can give a metal moments that are too large, or that the real one lacks, and can choose the wrong order."], "values": {"filled_shells": null, "shares_at_the_fermi_level_percent": null}, "structure": {"cell": {"a": 4.158, "c": 14.028}, "sites": [["Ba", "4e", 0, 0, 0.3653], ["Pd", "2a", 0, 0, 0], ["O", "4c", 0, 0.5, 0], ["F", "4d", 0, 0.5, 0.25]], "relaxed_in": "r²SCAN", "starting_structure": "a measured one from the Crystallography Open Database"}, "ground_state": {"method": "r²SCAN", "program": "our DFT code", "energy_above_hull_meV_per_atom": 66, "magnetic_order": "ferromagnetic", "kind_of_order_is_decided_in_this_method": false}, "notes_on_the_results": {"notes": ["A run for this analysis departs from the ground state's: a moment differs by 0.16 μB. So one of the two isn't converged, or they are in different states. For that reason its figures, which follow, don't count as the crystal's values. Filled states per atom, of the shells that this analysis covers, with their centre, and in brackets their mean energies around the 10% and the 90% mark: Ba 5p, 5.9 electrons at −11.22 eV (−11.55 to −9.63); Pd 4d, 8.6 electrons at −2.43 eV (−4.91 to −0.36); O 2p, 5.2 electrons at −2.62 eV (−5.27 to −0.39); F 2p, 5.8 electrons at −4.02 eV (−4.81 to −3.44). Energies are from the Fermi level, and states are counted down to −12 eV, or −17 for Ba 5p. A shell may have gaps between its marks, and a little weight in a distant band can pull either one far out.", "A run for this analysis departs from the ground state's: a moment differs by 0.16 μB. So one of the two isn't converged, or they are in different states. For that reason its figures, which follow, don't count as the crystal's values. States at the Fermi level, per eV and per atom of each element: Ba 5d 0.040, Pd 4d 1.161, O 2p 0.580 and F 2p 0.006. So the states there are 3% Ba 5d, 47% Pd 4d, 47% O 2p and 3% in other orbitals. The d shell of Ba is wide enough to take in part of its neighbours' states, so its share can be too high. All the states, of both spins, per eV and atom: 0.356 at the Fermi level. Below it they average 0.850 over 0.3 eV and 0.518 over 1.5 eV, and above it 0.110 and 0.096. Within 1.5 eV of the Fermi level, and averaged over about 0.1 eV, that density is highest (0.83) at −0.10 eV, and stays above half of that from −0.68 to −0.03 eV. It is lowest (0.050) at +0.30 eV."]}, "run_times": {"this_property": ["Our DFT code, r²SCAN single point with density of states, 8 runs (7 atoms, 17×17×17 k-mesh for the density of states, spin-polarised): from 26 s (9×9×9 k-mesh) to 2.8 min (14×14×14 k-mesh) on 16 vCPUs, summing to 8.8 min.", "Of these, the runs added for the analysis of the shells (methods run: r²SCAN) used 57 vCPU-minutes.", "Of these, the runs added for the analysis of the Fermi level (methods run: r²SCAN) used 85 vCPU-minutes.", "A calculation may also rest on runs that weren't added for it."]}}